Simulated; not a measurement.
{"subject": "InGaZnO₄ with Zr on 25% of the In sites (3.1×10²¹ cm⁻³)", "series": ["Dopants on 25% of the In sites of InGaZnO₄ (3.1×10²¹ cm⁻³)", "Zr on In in InGaZnO₄"], "host": {"name": "InGaZnO₄", "space_group": "R3m", "conventional_vectors_ang": {"a": [-1.655, 2.867, 0.0], "b": [3.311, 0.0, 0.0], "c": [0.0, 0.0, -25.765]}, "about": "Its lattice was relaxed beforehand in our DFT code, with r²SCAN. It's a crystal with its Ga and Zn in separate layers. Real IGZO has those mixed, and in transistors is mostly amorphous.", "conduction_edge_at": "Γ", "valence_edge_at": "0.33 of the way from Γ to Z"}, "cell": {"about": "One neutral dopant in a periodic cell with the undoped lattice, so the dopants form an ordered array, all of them substitutional, with no pairs, clusters or compensating defects. It doesn't show whether so much can be dissolved, or how much of it would be active in a real sample. In particular, one neutral dopant can't form a negative DX centre by taking another's electron.", "formula": "Zn4In3Ga4O16Zr", "nearest_dopants_apart_ang": 6.6, "vectors_ang": [[-3.311, 5.734, 0.0], [6.621, 0.0, 0.0], [0.0, -3.823, -8.588]]}, "structure": {"method": "r²SCAN in VASP 6.6.1 (our patched build), on a k-mesh of 4×4×4, shifted off Γ, with our own optimiser. PBEsol first relaxed 6 starts with no symmetry in a cell of 63 atoms: the dopant on its site, with its neighbours moved out or in, with a bond broken in either of two ways, and shaken. r²SCAN then relaxed the lowest few there, each with the symmetry that it nearly had, and the best once more with no symmetry and a bond stretched. The lowest, and up to three others that might be lower at this concentration, were then relaxed in this cell. A form with less symmetry is taken only if it's lower by about 0.03 eV. In r²SCAN, a dopant whose valence differs from the replaced atom's began with a moment, and unless one is given lost it, or was lower without it. A hybrid's own relaxation, which wasn't run, might trap a carrier that this leaves free.", "site": "In site, beside 6 O", "point_group": "3m", "keeps_the_site's_symmetry": true, "dopant's_move_ang": 0.26, "bonds_ang": ["O 2.090", "O 2.090", "O 2.090", "O 2.190", "O 2.190", "O 2.190"], "the_replaced_atom's_bonds_ang": ["O 2.185", "O 2.185", "O 2.185", "O 2.191", "O 2.191", "O 2.191"], "atoms_near_the_dopant_ang": ["Zr 0.000 0.000 0.000", "O 1.667 -0.962 -0.816", "O 0.000 1.925 -0.816", "O -1.667 -0.962 -0.816", "O 0.000 -1.785 1.270", "O 1.546 0.893 1.270", "O -1.546 0.893 1.270", "O 0.000 0.000 -2.598"]}, "lattice_strain": {"method": "r²SCAN in VASP 6.6.1 (our patched build): the doped cell's stress, less the undoped cell's and corrected for the plane waves' cutoff and the forces left on its atoms, over the host's stiffness. This is the strain that would free the cell, to first order, averaged over the dopant's orientations. It includes the free carriers' own effect. The bands below are at the undoped lattice, and the gap's further change is the undoped host's under this strain, in r²SCAN.", "known_error": "Against measured lattices, for 17 dopants in Si, Ge, diamond, GaAs, GaSb and two oxides, the median error in the strain over the dopants' density was 0.25 Å³, or 9%, with every sign right, which passed our check. In those oxides, Nb's in SrTiO₃ was 1% too large, and Sn's in In₂O₃ 37% too small. It has no layered host.", "mean_linear_strain_percent": 0.436, "by_axis_percent": {"across c": 0.627, "along c": 0.056}, "linear_strain_over_the_dopants'_density_ang3": 1.42, "gap's_further_change_eV": -0.041}, "bands": {"method": "Each method is a self-consistent run in VASP 6.6.1 (our patched build) on the structure above, with a Gaussian smearing of 0.08 eV and no spin–orbit coupling. Our own script unfolds its orbitals by projecting them on the host's Bloch states. A doped cell's band edge is where most of the weight of the host's edge state has gone, so the dopant's own states may lie in the gap beyond it. Where the dopant splits degenerate states, an edge or valley is the mean of those that fold onto one k-point of the cell. Changes are from the same cell with no dopant, and an edge's own shift is against the mean potential at the cores of the host's atoms beyond the dopant's neighbours. A share on an atom is that of the weight within all the atoms' spheres. Carriers count as free where over half of their orbital (or 35%, if that gives a whole number of them) lies on the host's few states nearest the edge, or nearly all on its nearest dozen, and the edge itself holds some. Two filled orbitals that share one such state evenly count as one. The plane waves reach 430 eV, with the PAW files Ga_d_GW, In_d_GW, O_GW, Zn_GW and Zr_sv. The undoped host's Fermi surface for that many carriers comes from fine k-meshes of its primitive cell, in the same method, at 0 K, and gives the rigid bands' values. The unfolded band's shift and slope at 2 pairs of k-points then give the values with the dopant, and those with the same carriers in a uniform background in its place. Those points lie away from the array's Bragg planes, on HSE06's surface for the nearest of 0.5, 1, 2 or 3 carriers in the cell. An ordered array also slows an orbital just by mixing in the host's states that it folds nearby, as a random alloy wouldn't. So the slope is divided by that which the same mixture of up to 14 of the nearest would have in the rigid bands. The Fermi level and the edges keep the array's repulsion between those states, except among nearly level ones, whose mean is taken. The optical mass is ne²/ε₀ωp², with ωp unscreened, so a measured plasma edge lies lower by about √ε∞. It has no enhancement by phonons. None of these functionals has the carriers' dynamical screening, which narrows a real doped crystal's gap, and only the hybrid has part of their exchange. The absorption edge is the lowest vertical transition that the carriers don't block, whether or not it's allowed, with no excitons or band tails. The band that holds no carriers is taken to shift as its edge does. Levels are from the doped cell's valence edge, and their ranges are over the k-points that were run. The dopant's own are the states with over a quarter of their weight on it, within the energies that were looked at.", "known_error": "The masses missed our check against measured plasma energies: for 10 pairs of host and dopant, HSE06's median error was 32%, and the meta-GGAs' 19 to 34%. In HSE06, Mo in In₂O₃ got no mass, and counts as a miss. P in Ge was within 1%, Sn in In₂O₃ about 10% too light, C in GaAs 45% too heavy, and Nb in SrTiO₃ 65% too light. Two labs' masses for Al in ZnO themselves differ by a factor of 1.8. The rise of the absorption edge, or of the Fermi level over the valence edge, missed our check: for 10 donors in oxides and GaN, HSE06's was always above the measured one, by a median of 0.24 eV, or 82%, and the meta-GGAs' by 0.23 to 0.29 eV. It had the right order in 39 of the 41 pairs of one lab's samples that differ by over 0.05 eV. The gap's narrowing by carriers missed our check: for Si in β-Ga₂O₃ and Zn in GaAs, HSE06 gave only about 12% of that inferred from measurements, and the meta-GGAs about 5%. In our tests on F in ZnO and Al in Si, a cutoff of 620 eV with finer grids moved the meta-GGAs' change of gap, Fermi level and mass by at most 1%. For Al in 54 atoms of Si, a finer k-mesh moved HSE06's by 3%, 1% and under 1%. The array's shape matters. For 147 dopants in two shapes of cell, scaled to one concentration, r²SCAN's change of gap differed by a median of 0.012 eV (28% of it), and for one in ten by over 0.04 eV, or more than its own size. Between two shapes of cell, for 120 donors and acceptors in r²SCAN, the dopant's effect on the Fermi level differed by a median of 0.006 eV (2% of its depth), and for one in ten by over 0.04 eV (9%). Its effect on the mass differed by under 4% of the mass for nine in ten. ", "HSE06, a screened hybrid": {"k_mesh": "3×3×3, through Γ", "spin": "It was run without spin.", "outcome": "Each dopant gives 1 free electron to the host's conduction band, or 3.1×10²¹ cm⁻³.", "undoped_gap_eV": 2.996, "gap_change_eV": -0.068, "conduction_edge": {"shift_eV": -0.092, "weight_kept_percent": 94, "on_the_dopant_percent": 1.7}, "valence_edge": {"shift_eV": -0.024, "weight_kept_percent": 98, "on_the_dopant_percent": 0.1}, "free_electrons": {"with_the_dopant": {"fermi_level_above_the_conduction_edge_eV": 1.914, "fermi_level_above_the_valence_edge_eV": 4.841, "absorption_edge's_rise_eV": 1.847, "optical_mass_in_electron_masses": 0.67, "unscreened_plasma_energy_eV": 2.51}, "undoped_in_a_uniform_background": {"gap_change_eV": -0.244, "fermi_level_above_the_conduction_edge_eV": 2.116, "absorption_edge's_rise_eV": 1.874, "optical_mass_in_electron_masses": 0.607, "unscreened_plasma_energy_eV": 2.64}, "undoped_with_rigid_bands": {"fermi_level_above_the_conduction_edge_eV": 2.006, "absorption_edge's_rise_eV": 2.008, "optical_mass_in_electron_masses": 0.634, "optical_mass_by_axis": {"across c": 0.532}, "unscreened_plasma_energy_eV": 2.58, "states_at_the_fermi_level_per_eV_cm3": 3.2e+21}}, "band_at_the_fermi_surface": {"slope_over_the_undoped_band's": 0.95, "at_each_pair_of_k_points": [0.92, 0.96], "with_only_the_seven_nearest_put_down_to_the_array": 0.93, "with_the_array's_own_slowing": 0.9, "weight_kept_percent": 87, "on_the_dopant_percent": 5.5, "mostly_in_its_shell": "d", "on_the_replaced_atom_when_undoped_percent": 5.7}, "dopant's_own_levels": [{"shell": "d", "lies": "in the conduction band", "mean_eV": 6.12, "range_eV": [5.46, 6.94], "filled_percent": 0, "on_the_dopant_percent": 58}], "energies_looked_at_eV": [-1.1, 6.4], "notes": ["The dopant's effect on the Fermi level's depth is uncertain. Against the uniform background it's -0.20 eV by the sampled k-points, but -0.15 eV by the two cells' own k-meshes, of a depth of 1.91 eV."]}, "r²SCAN, a meta-GGA": {"k_mesh": "6×6×6, shifted off Γ", "spin": "It was run without spin.", "outcome": "Each dopant gives 1 free electron to the host's conduction band, or 3.1×10²¹ cm⁻³.", "undoped_gap_eV": 1.748, "gap_change_eV": 0.177, "conduction_edge": {"shift_eV": 0.16, "weight_kept_percent": 93, "on_the_dopant_percent": 1.7}, "valence_edge": {"shift_eV": -0.017, "weight_kept_percent": 98, "on_the_dopant_percent": 0.0}, "free_electrons": {"with_the_dopant": {"fermi_level_above_the_conduction_edge_eV": 1.778, "fermi_level_above_the_valence_edge_eV": 3.704, "absorption_edge's_rise_eV": 1.957, "optical_mass_in_electron_masses": 0.74, "unscreened_plasma_energy_eV": 2.39}, "undoped_in_a_uniform_background": {"gap_change_eV": -0.003, "fermi_level_above_the_conduction_edge_eV": 1.997, "absorption_edge's_rise_eV": 1.996, "optical_mass_in_electron_masses": 0.653, "unscreened_plasma_energy_eV": 2.55}, "undoped_with_rigid_bands": {"fermi_level_above_the_conduction_edge_eV": 1.979, "absorption_edge's_rise_eV": 1.981, "optical_mass_in_electron_masses": 0.655, "optical_mass_by_axis": {"across c": 0.56}, "unscreened_plasma_energy_eV": 2.54, "states_at_the_fermi_level_per_eV_cm3": 3.4e+21}}, "band_at_the_fermi_surface": {"slope_over_the_undoped_band's": 0.89, "at_each_pair_of_k_points": [0.85, 0.91], "with_only_the_seven_nearest_put_down_to_the_array": 0.87, "with_the_array's_own_slowing": 0.84, "weight_kept_percent": 84, "on_the_dopant_percent": 7.1, "mostly_in_its_shell": "d", "on_the_replaced_atom_when_undoped_percent": 6.0}, "dopant's_own_levels": [{"shell": "d", "lies": "in the conduction band", "mean_eV": 4.74, "range_eV": [4.11, 5.7], "filled_percent": 0, "on_the_dopant_percent": 59}], "energies_looked_at_eV": [-1.2, 5.4], "notes": ["The dopant's effect on the Fermi level's depth is uncertain, as another method's note shows."]}, "TASK, a meta-GGA made for band gaps": {"k_mesh": "6×6×6, shifted off Γ", "spin": "It was run without spin.", "outcome": "Each dopant gives 1 free electron to the host's conduction band, or 3.1×10²¹ cm⁻³.", "undoped_gap_eV": 2.669, "gap_change_eV": 0.096, "conduction_edge": {"shift_eV": 0.067, "weight_kept_percent": 93, "on_the_dopant_percent": 1.5}, "valence_edge": {"shift_eV": -0.029, "weight_kept_percent": 98, "on_the_dopant_percent": 0.0}, "free_electrons": {"with_the_dopant": {"fermi_level_above_the_conduction_edge_eV": 1.709, "fermi_level_above_the_valence_edge_eV": 4.474, "absorption_edge's_rise_eV": 1.808, "optical_mass_in_electron_masses": 0.767, "unscreened_plasma_energy_eV": 2.35}, "undoped_in_a_uniform_background": {"gap_change_eV": -0.074, "fermi_level_above_the_conduction_edge_eV": 1.933, "absorption_edge's_rise_eV": 1.862, "optical_mass_in_electron_masses": 0.646, "unscreened_plasma_energy_eV": 2.56}, "undoped_with_rigid_bands": {"fermi_level_above_the_conduction_edge_eV": 1.899, "absorption_edge's_rise_eV": 1.901, "optical_mass_in_electron_masses": 0.652, "optical_mass_by_axis": {"across c": 0.548}, "unscreened_plasma_energy_eV": 2.55, "states_at_the_fermi_level_per_eV_cm3": 3.3e+21}}, "band_at_the_fermi_surface": {"slope_over_the_undoped_band's": 0.85, "at_each_pair_of_k_points": [0.8, 0.89], "with_only_the_seven_nearest_put_down_to_the_array": 0.84, "with_the_array's_own_slowing": 0.8, "weight_kept_percent": 78, "on_the_dopant_percent": 12.0, "mostly_in_its_shell": "d", "on_the_replaced_atom_when_undoped_percent": 5.8}, "dopant's_own_levels": [{"shell": "d", "lies": "in the conduction band", "mean_eV": 5.33, "range_eV": [4.68, 6.22], "filled_percent": 0, "on_the_dopant_percent": 65}], "energies_looked_at_eV": [-1.2, 6.3], "notes": ["The dopant's effect on the Fermi level's depth is uncertain, as another method's note shows."]}, "LAK, a meta-GGA made for gaps and bonding": {"k_mesh": "6×6×6, shifted off Γ", "spin": "It was run without spin.", "outcome": "Each dopant gives 1 free electron to the host's conduction band, or 3.1×10²¹ cm⁻³.", "undoped_gap_eV": 1.981, "gap_change_eV": 0.197, "conduction_edge": {"shift_eV": 0.181, "weight_kept_percent": 93, "on_the_dopant_percent": 1.6}, "valence_edge": {"shift_eV": -0.017, "weight_kept_percent": 98, "on_the_dopant_percent": 0.0}, "free_electrons": {"with_the_dopant": {"fermi_level_above_the_conduction_edge_eV": 1.742, "fermi_level_above_the_valence_edge_eV": 3.92, "absorption_edge's_rise_eV": 1.942, "optical_mass_in_electron_masses": 0.743, "unscreened_plasma_energy_eV": 2.39}, "undoped_in_a_uniform_background": {"gap_change_eV": 0.034, "fermi_level_above_the_conduction_edge_eV": 1.961, "absorption_edge's_rise_eV": 1.998, "optical_mass_in_electron_masses": 0.641, "unscreened_plasma_energy_eV": 2.57}, "undoped_with_rigid_bands": {"fermi_level_above_the_conduction_edge_eV": 1.952, "absorption_edge's_rise_eV": 1.954, "optical_mass_in_electron_masses": 0.642, "optical_mass_by_axis": {"across c": 0.554}, "unscreened_plasma_energy_eV": 2.57, "states_at_the_fermi_level_per_eV_cm3": 3.4e+21}}, "band_at_the_fermi_surface": {"slope_over_the_undoped_band's": 0.86, "at_each_pair_of_k_points": [0.82, 0.9], "with_only_the_seven_nearest_put_down_to_the_array": 0.85, "with_the_array's_own_slowing": 0.82, "weight_kept_percent": 81, "on_the_dopant_percent": 9.3, "mostly_in_its_shell": "d", "on_the_replaced_atom_when_undoped_percent": 5.9}, "dopant's_own_levels": [{"shell": "d", "lies": "in the conduction band", "mean_eV": 4.82, "range_eV": [4.28, 5.68], "filled_percent": 0, "on_the_dopant_percent": 63}], "energies_looked_at_eV": [-1.2, 5.7], "notes": ["The dopant's effect on the Fermi level's depth is uncertain, as another method's note shows."]}}, "run_times": ["PBEsol relaxation of a doped cell in VASP, 6 runs (63 atoms): 428 to 1,454 s each on 8 vCPUs (AMD EPYC, Intel Xeon).", "r²SCAN relaxation of a doped cell in VASP, 13 runs (63 atoms): 669 to 4,823 s each on 32 vCPUs (AMD EPYC, Intel Xeon).", "r²SCAN relaxation of a doped cell in VASP (28 atoms): 1,338 s on 16 vCPUs (Intel Xeon).", "r²SCAN bands of the doped cell in VASP (28 atoms): 607 s on 16 vCPUs (AMD EPYC).", "r²SCAN stress of the doped cell in VASP (28 atoms): 749 s on 16 vCPUs (AMD EPYC).", "r²SCAN stress of the undoped cell in VASP (28 atoms): 1,023 s on 16 vCPUs (AMD EPYC).", "r²SCAN bands of the undoped cell in VASP (28 atoms): 681 s on 16 vCPUs (AMD EPYC).", "r²SCAN bands of the undoped cell with carriers in a uniform background in VASP (28 atoms): 618 s on 16 vCPUs (AMD EPYC).", "TASK bands of the doped cell in VASP (28 atoms): 555 s on 16 vCPUs (AMD EPYC).", "TASK bands of the undoped cell in VASP (28 atoms): 800 s on 16 vCPUs (Intel Xeon).", "TASK bands of the undoped cell with carriers in a uniform background in VASP (28 atoms): 610 s on 16 vCPUs (AMD EPYC).", "LAK bands of the doped cell in VASP (28 atoms): 600 s on 16 vCPUs (AMD EPYC).", "LAK bands of the undoped cell in VASP (28 atoms): 643 s on 16 vCPUs (AMD EPYC).", "LAK bands of the undoped cell with carriers in a uniform background in VASP (28 atoms): 654 s on 16 vCPUs (AMD EPYC).", "HSE06 bands of the doped cell in VASP (28 atoms): 5,136 s on 32 vCPUs (AMD EPYC).", "HSE06 bands of the undoped cell in VASP (28 atoms): 2,366 s on 32 vCPUs (AMD EPYC).", "HSE06 bands of the undoped cell with carriers in a uniform background in VASP (28 atoms): 2,464 s on 32 vCPUs (AMD EPYC)."]}